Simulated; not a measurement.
{"formula": "Tl2AgNbS4", "space_group": "Fddd", "property": "relaxed structure and formation energy", "method": {"name": "r²SCAN+rVV10", "program": "our DFT code", "known_error": "On compounds with a large volume per atom in our tests, it missed measured formation enthalpies by 0.06 eV per atom and volumes by 1.7% on average. Its competing phases and elements may have used any of our builds. Put on one zero, their energies agreed within 0.13 meV per atom in nine of ten, but about one magnetic run in fifty ended in another state."}, "notes": ["A learned potential took the relaxation's first steps, and DFT finished it. No distortion of lower symmetry was looked for, except any that an order of spins or orbitals brings, so the crystal may be unstable against one.", "The values with spin–orbit coupling rest on a further run, with no atom moved. All the others leave it out. In our tests on six compounds, our DFT code and VASP differed by 0.01 eV per atom on average in the coupling's effect on the formation energy.", "The hull is built from a list of measured and predicted phases of these elements, in the same method. Most of those were relaxed by a learned potential and then loosely by DFT, which in a few left the potential's cell as it was.", "In our tests the cohesive energies of 22 transition metals missed by 0.4 eV per atom on average, and a compound carries its elements' errors in proportion.", "Without spin–orbit coupling, which lowers free atoms of Tl, Pb, Bi and Po, the cohesive energy is too high.", "The formation energy is relative to hcp Tl, fcc Ag, bcc Nb and orthorhombic S₈.", "r²SCAN+rVV10 puts Cu's and Ag's filled d levels too high, so such a compound's gap is typically 0.6 to 1.1 eV too narrow, and can close."], "values": {"formation_energy_eV_per_atom": -0.694, "energy_above_hull_meV_per_atom": 11, "cohesive_energy_eV_per_atom": 4.06, "band_gap_eV": 2.06, "gap_is_direct": false, "least_direct_gap_eV": 2.08, "density_g_per_cm3": 5.77, "volume_Å3_per_atom": 26.56, "magnetic_order": "none", "formation_energy_with_spin_orbit_eV_per_atom": -0.653, "band_gap_with_spin_orbit_eV": 2.0, "least_direct_gap_with_spin_orbit_eV": 2.02, "dimensions_of_bonding": 3, "is_polar": false, "nearest_neighbours_Å": {"Nb–S": 2.29, "Ag–S": 2.55, "Tl–S": 3.18}, "neighbours": {"Tl": "8 S at 3.18 to 3.71 Å", "Ag": "4 S at 2.55 Å and 2 Nb at 2.95 Å [AgS₄ tetrahedron, angles 97 to 116°]", "Nb": "4 S at 2.29 Å and 2 Ag at 2.95 Å [NbS₄ tetrahedron]", "S": "1 Nb at 2.29 Å, 1 Ag at 2.55 Å (Nb–S–Ag 75°) and 4 Tl at 3.18 to 3.71 Å"}, "shortest_distances_of_other_pairs_Å": {"Tl–Ag": 3.91, "Tl–Nb": 3.91}, "lowest_mixture_of_other_formulas": [{"formula": "Tl3NbS4", "space_group": "I-43m", "share_of_atoms": 0.625, "formation_energy_eV_per_atom": -0.772, "structure_is_from": "the Materials Project"}, {"formula": "AgNbS3", "space_group": "Cmcm", "share_of_atoms": 0.234, "formation_energy_eV_per_atom": -0.812, "structure_is_by_analogy": true}, {"formula": "TlAg5S3", "space_group": "P-62c", "share_of_atoms": 0.141, "formation_energy_eV_per_atom": -0.176, "structure_is_by_analogy": true}], "energy_above_that_mixture_meV_per_atom": 3}, "structure": {"origin_choice": 2, "cell": {"a": 5.909, "b": 13.043, "c": 22.056}, "sites": [["Tl", "16g", 0.125, 0.125, 0.4464], ["Ag", "8a", 0.125, 0.125, 0.125], ["Nb", "8b", 0.125, 0.125, 0.625], ["S", "32h", 0.0884, 0.2715, 0.9363]], "relaxed_in": "r²SCAN+rVV10", "before_relaxation": {"source": "a calculated one, made by putting other elements into a structure from the Materials Project or the Crystallography Open Database and relaxing it with the learned potential PET-OMat", "space_group": "Fddd", "origin_choice": 2, "cell": {"a": 5.975, "b": 13.542, "c": 22.831}, "sites": [["Tl", "16g", 0.125, 0.125, 0.4526], ["Ag", "8a", 0.125, 0.125, 0.125], ["Nb", "8b", 0.125, 0.125, 0.625], ["S", "32h", 0.0876, 0.2749, 0.935]]}}, "notes_on_the_results": {"notes": ["Through its 8 S, Tl shares faces with 2 Tl, edges with 6 Tl, 2 Ag and 3 Nb, and corners with 4 Tl, 4 Ag and 2 Nb. Through its 4 S, Ag shares edges with 4 Tl and 2 Nb, and corners with 8 Tl. Through its 4 S, Nb shares edges with 6 Tl and 2 Ag, and corners with 4 Tl.", "The crystal lies 11 meV per atom above another structure of this formula, one built by analogy with a form of Tl₂AgTaS₄, in space group P2_1/c. That structure has a formation energy of −0.706 eV per atom and 25.8 Å³ per atom, and is listed with 32 atoms in its primitive cell. On its own mesh of k-points, that structure's gap is 1.9 eV in r²SCAN+rVV10.", "No moments survive from a start with parallel spins.", "The band gap is indirect, from a point near k = (0.27, 0, 0) to a point near k = (0.2, 0, 0). At their nearest, the two edges' k-points lie 0.07 Å⁻¹ apart. The least direct gap lies at a point near k = (0.24, 0, 0). Here k is in the reciprocal axes of the conventional cell."]}, "run_times": {"relaxation_and_ground_state": ["The learned potential PET-MAD, first guess at the structure, which DFT may not use (16 atoms): 13 s on 4 vCPUs (AMD EPYC).", "Our DFT code, r²SCAN+rVV10 single point (16 atoms, 20 k-points, spin-polarised): 3 s on one H100 GPU.", "Our DFT code, r²SCAN+rVV10 single point (16 atoms, 20 k-points): 13 s on 4 vCPUs (Intel Xeon Platinum 8488C).", "Our DFT code, r²SCAN+rVV10 relaxation (16 atoms, 20 k-points, 8 steps): 24 s on 4 vCPUs (Intel Xeon 6975P-C).", "Our DFT code, r²SCAN+rVV10 relaxation (16 atoms, 120 k-points, 2 steps): 9 s on 16 vCPUs (AMD EPYC).", "Our DFT code, r²SCAN+rVV10 single point with band energies, 3 runs (16 atoms, 20 k-points): from 9 s (bands at 15 k-points) to 17 s (bands at 42 k-points) on 4 vCPUs, summing to 42 s.", "Our DFT code, r²SCAN+rVV10+SOC single point with band energies (16 atoms, 20 k-points, bands at 13 k-points): 13 s on 16 vCPUs (AMD EPYC).", "Together these used 12 vCPU-minutes and 3 s of an H100."]}}